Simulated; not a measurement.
{"formula": "EuOCl", "space_group": "P4/nmm", "property": "orbital make-up of the electronic states", "method": {"name": "r²SCAN, with Löwdin's projections of the states", "program": "our DFT code", "known_error": "In our tests on 61 crystals, our DFT code and VASP agreed within 0.05 eV on a centre and 1 point on a share nine times in ten, but another choice of orbitals often changes a share by 10 to 60% of itself, and typically moves a centre by 0.1 eV, or by 0.3 for an early metal's d and 0.7 for a metal's p."}, "notes": ["Our DFT code projects the states on free atoms' orbitals, made orthogonal by Löwdin's method, and our own script averages over energy, so counts and shares are approximate.", "A shell's centre is the mean energy of the middle 80% of its filled states, over all its element's atoms, and its marks are the means around their 10% and 90% points. Its count includes its share of the bonds, so a formally empty shell has one too.", "What a shell has below the lowest energy that is counted, as in the 2s bands of N, O and F, is left out, so its count can be short.", "Energies are from the Fermi level, and states are counted down to −12 eV. A shell may have gaps between its marks, so its centre is a mean and needn't be a level. Weight in a distant band can pull a mark far out, and the centre too.", "Densities of states are of both spins, and are converged to about 5%, except beside narrow peaks and in dips. Those at the Fermi level are averaged over about 0.1 eV, so beside a steep edge they take in its tail.", "The rest of the states lies in shells that aren't named, such as most elements' outer s, or in no orbital, as between the atoms. Most metals' empty p shells aren't projected on, so their neighbours' counts and shares take in part of that weight.", "The d shell of Eu is wide enough to take in part of the neighbours' states, so its weight in the filled states and at the Fermi level can be too high.", "These states are calculated without spin–orbit coupling, which would split Eu 4f.", "The remaining notes are on the crystal's structure and ground state.", "r²SCAN can make the volume of a compound of divalent Eu 5% too small. It also binds trivalent Eu too weakly, by about 0.6 eV for each Eu atom beyond its usual error, in our test against measurement.", "r²SCAN can choose the wrong magnetic order in a metal."], "caution": "The crystal's structure or ground state is in some doubt; see the notes after the results.", "values": {"filled_shells": {"Eu 5d": {"electrons_per_atom": 1.2, "centre_eV": -2.87, "lower_mark_eV": -4.0, "upper_mark_eV": -1.5}, "Eu 4f": {"electrons_per_atom": 6.2, "centre_eV": -1.18, "lower_mark_eV": -2.0, "upper_mark_eV": -0.5}, "O 2p": {"electrons_per_atom": 4.8, "centre_eV": -2.13, "lower_mark_eV": -3.4, "upper_mark_eV": -0.8}, "Cl 3p": {"electrons_per_atom": 5.4, "centre_eV": -2.5, "lower_mark_eV": -3.9, "upper_mark_eV": -1.2}}, "states_at_the_fermi_level_per_eV_per_atom": 0.24, "mean_states_per_eV_per_atom_in_ranges_from_the_fermi_level": {"−1.5 to 0 eV": 1.6, "−0.3 to 0 eV": 0.42, "0 to 0.3 eV": 0.63, "0 to 1.5 eV": 0.22}, "shares_at_the_fermi_level_percent": {"Eu 4f": 81, "O 2p": 13, "Eu 5d": 3, "Cl 3p": 2, "the rest": 1}, "states_at_the_fermi_level_per_eV_per_atom_of_its_element": {"Eu 5d": 0.019, "Eu 4f": 0.59, "O 2p": 0.096, "Cl 3p": 0.011}}, "structure": {"origin_choice": 2, "cell": {"a": 3.929, "c": 6.919}, "sites": [["Eu", "2c", 0.25, 0.25, 0.1734], ["O", "2a", 0.75, 0.25, 0], ["Cl", "2c", 0.25, 0.25, 0.6329]], "relaxed_in": "r²SCAN", "starting_structure": "a measured one from the Crystallography Open Database"}, "ground_state": {"method": "r²SCAN", "program": "our DFT code", "energy_above_hull_meV_per_atom": 0, "magnetic_order": "ferromagnetic", "kind_of_order_is_decided_in_this_method": false}, "notes_on_the_results": {"notes": ["Within 1.5 eV of the Fermi level the density of states, per eV and atom and averaged over about 0.1 eV, is highest (3.06) at the lower end of that range. Within 1.5 eV of the Fermi level it is lowest (0.000) at the upper end of that range.", "The remaining notes are on the crystal's structure and ground state.", "Its Eu has a moment of about 6 μB, which marks it as trivalent, or nearly so. The real trivalent ion has no moment in its ground state, since its orbital moment, which is left out here, cancels its spin. r²SCAN also puts its one empty majority-spin 4f level at or just above the Fermi level, which closes any real gap or makes it far too narrow.", "The magnetic order is undecided, since the lowest states are too close to rank with confidence.", "r²SCAN puts europium's filled 4f states too high, which often closes a gap, and then makes its magnetic order unreliable. In that functional the crystal's electrons nearly fill whole bands, so the real one may well be a semiconductor."]}, "run_times": {"this_property": ["Our DFT code, r²SCAN single point with density of states (6 atoms, 405 k-points, 2,890-point k-mesh for the density of states, spin-polarised): 19 s on 16 vCPUs (AMD EPYC)."]}}